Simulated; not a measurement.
{"formula": "Ca3Pd3Al", "space_group": "Cmcm", "property": "Bader charges", "method": {"name": "r²SCAN, with Bader's analysis of the density", "program": "our DFT code", "known_error": "In our tests on over 100 crystals, our DFT code's and VASP's mean charges of an element differed by 0.01 e in the median, and by about 0.3 e at most, in perchlorates, where our DFT code's match a calculation with all the electrons."}, "notes": ["Sites are numbered by element in the order of the structure's list, and are given only where an element's atoms differ by 0.05 e or more.", "A Bader charge is not an oxidation state: in a salt it's usually smaller, and in an alloy it also counts how the atoms share the space.", "Our own script averages the atoms' charges, and gives any maximum of the density on a bond between two like atoms of a non-metal or metalloid to those atoms.", "Electrons between the atoms, as in an electride, count as an atom's unless the density has a maximum there."], "structure": {"cell": {"a": 4.132, "b": 10.823, "c": 13.98}, "sites": [["Ca", "4c", 0, 0.0099, 0.25], ["Ca", "8f", 0, 0.2885, 0.1059], ["Pd", "4c", 0, 0.7141, 0.25], ["Pd", "8f", 0, 0.4266, 0.5853], ["Al", "4a", 0, 0, 0]], "relaxed_in": "r²SCAN", "starting_structure": "a calculated one from the Alexandria database"}, "values": {"mean_charges_e": {"Ca": 1.35, "Pd": -1.7, "Al": 1.07}, "charges_of_unlike_sites_e": {"Pd1": -1.54, "Pd2": -1.79}, "mean_basin_volumes_Å3": {"Ca": 14.9, "Pd": 32.1, "Al": 15.5}}, "ground_state": {"method": "r²SCAN", "program": "our DFT code", "energy_above_hull_meV_per_atom": 16, "magnetic_order": "none"}, "run_times": {"this_property": ["Our DFT code, r²SCAN single point with Bader charges (14 atoms, 288 k-points): 14 s on 16 vCPUs (AMD EPYC)."]}}